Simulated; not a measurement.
{"formula": "KSnSb", "space_group": "P6_3mc", "property": "phonon spectrum", "method": {"name": "harmonic phonons by finite displacements in r²SCAN+rVV10", "program": "The DFT code for the forces and phonopy 4.13 for the interpolation, with our own scripts for the force constants and sums", "known_error": "In our tests of r²SCAN on insulators without moments, the highest optical frequency at Γ, without any longitudinal shift, was typically 1.3% from the measured one (91 crystals) and the entropy at 298 K 1.2% (62), with nine in ten within about 6 and 4%, but one soft polar mode was 30% too low."}, "notes": ["The force constants are from frozen waves at 4 distinct wavevectors, on a superlattice that is at least 8 Å across.", "The LO–TO splitting is from Born charges and ε∞ found by perturbation theory with r²SCAN.", "On a superlattice under 10 Å across the displacements may be off by 5% or more, since it has few of the long waves on which they rest.", "The sums over the modes are given whether or not the crystal survives to each temperature, and leave out anharmonicity and thermal expansion.", "An instability between the calculated wavevectors could be missed, as could a weak one to a uniform strain.", "The Debye temperature is that of a Debye spectrum with the same mean frequency, and can lie far from the usual one, which rests on the sound waves.", "The dispersion's lines are in the reciprocal axes of the conventional cell, and run from Γ up to the wave that doubles the primitive cell. A point with * is interpolated, which is least sure for the lowest branches, and can make a real mode imaginary. At ζ = 0 the longitudinal modes have their shift for that direction. On a superlattice under 10 Å across, a low mode with * can be off by half or more, as one was in our test of HfVGe.", "The values leave out spin–orbit coupling.", "The remaining notes are on the crystal's structure and ground state.", "Without spin–orbit coupling, a narrow gap in r²SCAN+rVV10 of a compound of Sb, Te, Hg or Tl can be too wide as well as too narrow.", "With spin–orbit coupling a gap in r²SCAN+rVV10 is usually too narrow, so it needn't be nearer the real one than the gap without."], "values": {"has_imaginary_modes": false, "highest_frequency_cm-1": 182, "optical_frequencies_at_gamma_cm-1": [35, 35, 52, 82, 82, 91, 91, 122, 128, 158, 158, 159, 159, 177, 182], "frequencies_at_zone_boundary_cm-1": {"A": [23, 23, 23, 23, 35, 35, 86, 86, 86, 86, 136, 136, 158, 158, 158, 158, 180, 180], "M": [33, 49, 50, 53, 59, 67, 88, 99, 106, 116, 119, 123, 150, 153, 154, 156, 168, 169], "L": [41, 41, 47, 47, 68, 68, 94, 94, 106, 106, 125, 125, 152, 152, 154, 154, 169, 169]}, "dispersion_cm-1": {"(ζ, 0, 0)": {"ζ = 0": [0, 0, 0, 35, 35, 52, 82, 82, 91, 94, 122, 128, 158, 159, 159, 163, 177, 182], "ζ = 1/8*": [13, 19, 32, 37, 41, 44, 83, 92, 92, 97, 119, 122, 157, 158, 161, 164, 176, 178], "ζ = 1/4*": [24, 32, 40, 42, 48, 60, 85, 95, 102, 106, 113, 120, 154, 156, 160, 163, 171, 173], "ζ = 3/8*": [31, 39, 47, 49, 57, 70, 87, 98, 102, 111, 120, 122, 152, 154, 156, 158, 168, 171], "ζ = 1/2": [33, 49, 50, 53, 59, 67, 88, 99, 106, 116, 119, 123, 150, 153, 154, 156, 168, 169]}, "(ζ, ζ, 0)": {"ζ = 0": [0, 0, 0, 35, 35, 52, 82, 82, 91, 94, 122, 128, 158, 159, 159, 163, 177, 182], "ζ = 1/6*": [33, 38, 39, 47, 48, 59, 91, 95, 105, 108, 110, 119, 154, 155, 159, 164, 168, 169], "ζ = 1/4*": [33, 47, 53, 56, 61, 61, 98, 103, 106, 112, 116, 120, 153, 154, 157, 161, 163, 163], "ζ = 1/3*": [40, 40, 48, 65, 67, 67, 101, 104, 104, 118, 118, 120, 153, 153, 157, 159, 159, 161], "ζ = 1/2": [33, 49, 50, 53, 59, 67, 88, 99, 106, 116, 119, 123, 150, 153, 154, 156, 168, 169]}, "(0, 0, ζ)": {"ζ = 0": [0, 0, 0, 35, 35, 52, 82, 82, 91, 91, 128, 144, 158, 158, 159, 159, 178, 182], "ζ = 1/8*": [6, 6, 9, 34, 34, 51, 82, 82, 90, 90, 129, 144, 158, 158, 159, 159, 178, 181], "ζ = 1/4*": [12, 12, 18, 32, 32, 47, 83, 83, 89, 89, 131, 142, 158, 158, 159, 159, 178, 181], "ζ = 3/8*": [18, 18, 27, 28, 28, 42, 85, 85, 88, 88, 133, 140, 158, 158, 159, 159, 179, 181], "ζ = 1/2": [23, 23, 23, 23, 35, 35, 86, 86, 86, 86, 136, 136, 158, 158, 158, 158, 180, 180]}}, "density_of_states": {"bin_width_cm-1": 10, "percent_of_modes": [0, 1, 2, 8, 9, 8, 6, 0, 3, 9, 7, 11, 3, 0, 0, 18, 12, 3, 0]}, "mean_frequency_cm-1": 104, "mean_frequency_by_element_cm-1": {"K": 103, "Sn": 105, "Sb": 106}, "debye_temperature_of_the_mean_frequency_K": 200, "widest_gap_cm-1": 12, "branch_groups": [{"branches": 6, "range_cm-1": [0, 70], "kinetic_energy_percent": {"Sb": 45, "Sn": 45}}, {"branches": 6, "range_cm-1": [82, 144], "kinetic_energy_percent": {"K": 86}}, {"branches": 6, "range_cm-1": [150, 182], "kinetic_energy_percent": {"Sb": 48, "Sn": 47}}], "zero_point_energy_meV_per_atom": 19.4, "vibrational_free_energy_meV_per_atom": {"50 K": 18, "100 K": 10, "200 K": -21, "298 K": -63, "600 K": -236, "1000 K": -526}, "vibrational_entropy_J_per_K_mol_atoms": {"50 K": 9.1, "100 K": 20.8, "200 K": 36.2, "298 K": 45.8, "600 K": 63.0, "1000 K": 75.7}, "isochoric_heat_capacity_J_per_K_mol_atoms": {"50 K": 13.0, "100 K": 20.3, "200 K": 23.6, "298 K": 24.3, "600 K": 24.8, "1000 K": 24.9}, "isochoric_specific_heat_at_298_K_J_per_g_K": 0.261, "mean_on_site_force_constant_N_per_m": {"K": 26, "Sn": 99, "Sb": 102}, "rms_displacement_along_one_axis_at_298_K_Å": {"K": 0.169, "Sn": 0.14, "Sb": 0.139}, "rms_displacement_along_one_axis_at_0_K_Å": {"K": 0.069, "Sn": 0.045, "Sb": 0.045}, "rms_displacement_by_axis_at_298_K_Å": {"K": {"c": 0.16, "perpendicular to c": 0.173}, "Sn": {"c": 0.136, "perpendicular to c": 0.142}, "Sb": {"c": 0.146, "perpendicular to c": 0.135}}}, "structure": {"cell": {"a": 4.381, "c": 12.975}, "sites": [["K", "2b", "1/3", "2/3", 0], ["Sn", "2a", 0, 0, 0.2009], ["Sb", "2b", "1/3", "2/3", 0.3106]], "relaxed_in": "r²SCAN+rVV10", "starting_structure": "a measured one from the Crystallography Open Database"}, "ground_state": {"method": "r²SCAN+rVV10", "program": "dft", "energy_above_hull_meV_per_atom": 0, "magnetic_order": "none"}, "notes_on_the_results": {"notes": ["The optical frequencies at Γ are without the shift of the longitudinal modes, which takes none above the highest.", "The zone's boundary is listed only where a wave doubles the cell. The softest mode there has 46% of its kinetic energy on Sb and 45% on Sn, and moves the atoms mostly perpendicular to c."]}, "run_times": {"this_property": ["r²SCAN+rVV10 single point (6 atoms, 400 k-points): 28 s on 4 vCPUs (AMD EPYC).", "r²SCAN+rVV10 single point, 22 runs: from 16 s (6 atoms, 400 k-points) to 48 s (12 atoms, 200 k-points) on 16 vCPUs, summing to 11 min.", "r²SCAN DFPT permittivity and Born charges with their ground state (6 atoms, 243 k-points, further k-points of its own for the field's response): 7.8 min on 4 vCPUs (AMD EPYC 7R13).", "phonopy, phonon spectrum and thermal properties from given force constants (6 atoms): 1 s on 4 vCPUs (Intel Xeon).", "phonopy, phonon density of states from given force constants (6 atoms): 1 s on 4 vCPUs (Intel Xeon).", "phonopy, phonon dispersion from given force constants (6 atoms): 1 s on 4 vCPUs (Intel Xeon).", "Together these used 3.4 vCPU-hours."]}}